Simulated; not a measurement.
{"formula": "Ni3Sb", "space_group": "Pmmn", "property": "vacancy", "of": {"defect": "Sb vacancy", "ends_as": "Ni on Sb's site beside a vacancy of Ni", "charge": 0}, "method": {"name": "r²SCAN supercell, relaxed in a fixed cell", "program": "dft", "known_error": "In 25 pure metals the vacancy's energy was 0.3 eV from the measured one on average and up to 1.1 eV off; no alloy or metallic compound was checked, and of magnetic compounds only two oxides, whose O vacancies were 0.3 and 0.9 eV too high."}, "notes": ["It is in a supercell of 64 atoms that repeats every 10.0 Å.", "In the compound the chemical potential of Sb is at most its element's, and wherever it is lower, the vacancy costs less by as much.", "The values leave out spin–orbit coupling.", "The remaining notes are on the crystal's structure and ground state.", "A real form can lie above another if it is made at high pressure or temperature. DFT can also misrank two forms, as r²SCAN puts rutile above anatase, and hcp Co above bcc."], "caution": "Some of these results are doubtful; see the notes after them.", "structure": {"origin_choice": 2, "cell": {"a": 4.244, "b": 5.274, "c": 4.479}, "sites": [["Ni", "2a", 0.25, 0.25, 0.1844], ["Ni", "4e", 0.25, 0.0005, 0.6727], ["Sb", "2b", 0.25, 0.75, 0.1787]], "relaxed_in": "r²SCAN", "starting_structure": "a measured one from the Crystallography Open Database"}, "values": {"formation_energy_with_its_atom_put_in_its_element_eV": 1.72, "the_same_with_no_atom_moved_eV": 2.99, "element_as": "rhombohedral Sb (space group R-3m)", "change_of_net_moment_muB": null}, "ground_state": {"method": "r²SCAN", "program": "dft", "energy_above_hull_meV_per_atom": 27, "magnetic_order": "none"}, "notes_on_the_results": {"notes": ["Relaxing moves the nearest atoms: 12 Ni by 0.07 to 2.55 Å inwards. One Ni atom moves into the empty site and leaves its own, so the defect is an antisite beside a vacancy of Ni. The distances that shorten by 0.4 Å or more, to under 3.6 Å, are 1 Ni–Ni from 5.20 to 2.51 Å, 2 Ni–Ni from 4.50 to 2.54 Å, 2 Ni–Ni from 3.72 to 2.52 Å and 2 Ni–Ni from 4.58 to 2.59 Å.", "A learned potential (PET-OMat) gave DFT its first guess. It also pushed the atoms around this vacancy to look for other minima, and the lowest that it reached in that way led DFT to the form that counts. Such a search can miss a still lower one. Also relaxed: the same site from its first guess, 0.99 eV higher (its largest move is Ni's 0.14 Å). That comparison is only on the relaxation's coarser k-points.", "It came out with a moment of 1.9 μB, which isn't settled, since r²SCAN gives false moments to some non-magnetic metals.", "The remaining notes are on the crystal's structure and ground state.", "Another structure of this formula, one built by analogy with a form of Pt₃Sb, in space group I4/mmm, lies 7 meV per atom below the crystal."]}, "run_times": {"this_property": ["The learned potential PET-OMat, relaxations of a supercell with a vacancy (63 atoms, 1 defect position): 31 s on 16 vCPUs (AMD EPYC).", "r²SCAN relaxation in a fixed cell, 4 runs (3×3×3 k-mesh): from 53 s (63 atoms, 4 steps) to 3.7 min (63 atoms, spin-polarised, 3 steps) on 16 vCPUs (AMD EPYC), summing to 6.9 min.", "r²SCAN single point, 8 runs: from 10 s (8 atoms, 1,728 k-points) to 16 min (63 atoms, 6×6×6 k-mesh, spin-polarised) on 16 vCPUs (AMD EPYC), summing to 33 min.", "r²SCAN single point (8 atoms, 216 k-points): 10 s on 4 vCPUs (AMD EPYC).", "Together these used 11 vCPU-hours.", "Its runs, timed or not, include those on the perfect crystal, but not any shared ones behind its element's energy."]}}